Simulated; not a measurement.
{"formula": "CaB2S4", "space_group": "Cc", "property": "band gap", "method": {"name": "HSE06, without phonons or spin–orbit coupling, but for the values that name the coupling", "program": "dft", "known_error": "In our tests on 150 semiconductors to which it gave 1 to 4 eV, HSE06 missed the measured gap by 0.3 eV on average, and was up to about 1 eV too narrow in ionic ones."}, "notes": ["HSE06's band edges were sought on its k-mesh, at points where the ground state's bands lie at or near their edges, and where its own levels pointed to a narrower gap. So a place that symmetry doesn't fix is usually taken from those bands, and is only rough.", "Coordinates of k are in the reciprocal axes of the conventional cell."], "structure": {"cell": {"a": 6.468, "b": 14.626, "c": 6.046, "beta": 111.16}, "sites": [["Ca", "4a", 0, 0.1563, 0], ["B", "4a", 0.0772, 0.4814, 0.8699], ["B", "4a", 0.3003, 0.1408, 0.5397], ["S", "4a", 0.0972, 0.229, 0.4672], ["S", "4a", 0.2668, 0.495, 0.6932], ["S", "4a", 0.3167, 0.0603, 0.7705], ["S", "4a", 0.4604, 0.1408, 0.3475]], "relaxed_in": "r²SCAN", "starting_structure": "a calculated one from the Open Quantum Materials Database"}, "values": {"band_gap_eV": 3.55, "gap_type": "indirect", "valence_top_at": "zone-boundary point k = (0, 1, 0)", "conduction_bottom_at": "near k = (0.44, 0, −0.48)", "least_direct_gap_eV": 3.84, "least_direct_gap_at": "near k = (0.46, 0.06, −0.54)", "band_gap_with_spin_orbit_eV": 3.55}, "ground_state": {"method": "r²SCAN", "program": "dft", "energy_above_hull_meV_per_atom": 50, "band_gap_eV": 2.9, "magnetic_order": "none"}, "notes_on_the_results": {"notes": ["Spin–orbit coupling doesn't change the gap in r²SCAN on this structure, and so is taken not to change HSE06's.", "The remaining notes are on the crystal's structure and ground state.", "Another structure of this formula, one built by analogy with a form of CaGa₂S₄, in space group Cccm, lies 50 meV per atom below the crystal."]}, "run_times": {"this_property": ["HSE06 single point with band energies (14 atoms, 40 k-points, bands at 6 k-points): 16 s on 16 vCPUs (AMD EPYC).", "r²SCAN+SOC single point with band energies (14 atoms, 40 k-points, with a search for the band edges over many further k-points): 35 s on 16 vCPUs (AMD EPYC).", "Together these used 14 vCPU-minutes.", "Of these, the runs added for a study of the band edges with spin–orbit coupling (methods run: r²SCAN+SOC) used 9.3 vCPU-minutes.", "A calculation may also rest on runs that weren't added for it."]}}